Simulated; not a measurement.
{"formula": "Sr2AlSi", "space_group": "Amm2", "property": "Bader charges", "method": {"name": "r²SCAN, with Bader's analysis of the density", "program": "our DFT code", "known_error": "In our tests on over 100 crystals, our DFT code's and VASP's mean charges of an element differed by 0.01 e in the median, and by about 0.3 e at most, in perchlorates, where our DFT code's match a calculation with all the electrons."}, "notes": ["A Bader charge is not an oxidation state: in a salt it's usually smaller, and in an alloy it also counts how the atoms share the space.", "Our own script averages the atoms' charges, and gives any maximum of the density on a bond between two like atoms of a non-metal or metalloid to those atoms.", "Electrons between the atoms, as in an electride, count as an atom's unless the density has a maximum there."], "structure": {"cell": {"a": 4.265, "b": 4.792, "c": 11.958}, "sites": [["Sr", "2a", 0, 0, 0], ["Sr", "2b", 0.5, 0, 0.2827], ["Al", "2a", 0, 0, 0.6964], ["Si", "2b", 0.5, 0, 0.5751]], "relaxed_in": "r²SCAN", "starting_structure": "a calculated one from the Alexandria database"}, "values": {"mean_charges_e": {"Sr": 1.3, "Al": -0.28, "Si": -2.33}, "mean_basin_volumes_Å3": {"Sr": 22.7, "Al": 32.6, "Si": 44.2}}, "ground_state": {"method": "r²SCAN", "program": "our DFT code", "energy_above_hull_meV_per_atom": 20, "magnetic_order": "none"}, "run_times": {"this_property": ["Our DFT code, r²SCAN single point with Bader charges (4 atoms, 1,760 k-points): 21 s on 4 vCPUs (AMD EPYC)."]}}